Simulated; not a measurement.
{"series": "Permittivity and gap: perovskite SrTiO₃ with 1 In for Ti in 8 formula units, made neutral, in the lowest arrangement found, stress-free", "what_changes": "what makes it neutral", "about": "These values are gathered from the members' own records, and the series may have further members that aren't given here. A pair of members is compared in the methods that have both. The methods disagree on it if two put it in opposite orders, each by more than any stated margin, and it's otherwise too close to tell if one is within that margin. Signs are counted likewise. A percentage is null where the mean size is within the margin. Agreement between methods doesn't show that they're right.", "quantities": [{"quantity": "1000 over the mean static permittivity", "methods_and_checks": ["DFT in VASP at 0 K, in small ordered cells, from structures that the learned potential PET-MAD proposed. Each functional has its own relaxations. A ferroelectric cell's permittivity is that of one frozen domain. So a dopant or strain that makes it more polar can lower it here, and yet raise it at room temperature, by bringing the Curie point nearer. No such permittivity has a check against measurements. Of the checks against measurements that bear on such cells, r²SCAN+rVV10 passed 2 and missed 3, as the members' records say. It missed the check of changes with doping and alloying. A doped cell is one arrangement in one shape of cell, either of which can decide the sign of a change. Undoped SrTiO₃ is slightly ferroelectric here in r²SCAN+rVV10 and PBEsol, but not in the LDA, so a change that undoes this can raise its permittivity. The real crystal isn't polar even when cold, because of its ions' quantum motion, which is left out here."], "members": [{"member": "1 F for O", "note": "By formal charges, its ions' shifts give a polarisation in µC/cm² of 12.2 in r²SCAN+rVV10, 15.2 in PBEsol and 9.8 in the LDA. Its own record lists a doubt.", "r²SCAN+rVV10": 8.7, "PBEsol": 10.9, "LDA": 8.2}, {"member": "1 Nb for Ti", "note": "As the cell repeats, its added Nb and In atoms form endless rows of sites under 4 Å apart. By formal charges, its ions' shifts give a polarisation in µC/cm² of 13.4 in r²SCAN+rVV10, 15.9 in PBEsol and 9.2 in the LDA. Its own record lists a doubt.", "r²SCAN+rVV10": 6.6, "PBEsol": 8.5}, {"member": "1 Ta for Ti", "note": "As the cell repeats, its added Ta and In atoms form endless rows of sites under 4 Å apart. Its own record lists a doubt.", "r²SCAN+rVV10": 5.8, "PBEsol": 6.4}, {"member": "1 interstitial H", "note": "By formal charges, its ions' shifts give a polarisation in µC/cm² of 15.6 in r²SCAN+rVV10, 16.4 in PBEsol and 13 in the LDA. Its own record lists a doubt.", "r²SCAN+rVV10": 11.6, "PBEsol": 10.1, "LDA": 12.7}]}, {"quantity": "the permittivity between fields of ±1 MV/cm along the most polarisable axis", "methods_and_checks": ["DFT in VASP at 0 K, in small ordered cells, from structures that the learned potential PET-MAD proposed. Each functional has its own relaxations. Of the checks against measurements that bear on such cells, r²SCAN+rVV10 passed none and missed 1, as the members' records say. A doped cell is one arrangement in one shape of cell, either of which can decide the sign of a change."], "members": [{"member": "1 F for O", "note": "The field switches it in every functional. Its own record lists a doubt.", "r²SCAN+rVV10": 194.0, "PBEsol": 207.0, "LDA": 179.0}, {"member": "1 Nb for Ti", "note": "As the cell repeats, its added Nb and In atoms form endless rows of sites under 4 Å apart. The field switches it in every functional. Its own record lists a doubt.", "r²SCAN+rVV10": 192.0, "PBEsol": 208.0, "LDA": 173.0}, {"member": "1 Ta for Ti", "note": "As the cell repeats, its added Ta and In atoms form endless rows of sites under 4 Å apart. The field switches it in r²SCAN+rVV10 and PBEsol. Its own record lists a doubt.", "r²SCAN+rVV10": 163.0, "PBEsol": 182.0}, {"member": "1 interstitial H", "note": "Its own record lists a doubt.", "r²SCAN+rVV10": 98.6, "PBEsol": 109.0, "LDA": 89.4}]}, {"quantity": "the gap, in eV", "methods_and_checks": ["DFT in VASP at 0 K, in small ordered cells, from structures that the learned potential PET-MAD proposed. Each functional has its own relaxations, but for the hybrids and any G₀W₀, which are on the r²SCAN+rVV10 structures. Of the checks against measurements that bear on such cells, HSE06 passed 1 and missed none, as the members' records say. A doped cell is one arrangement in one shape of cell, either of which can decide the sign of a change."], "members": [{"member": "1 F for O", "note": "Its own record lists a doubt.", "r²SCAN+rVV10": 2.48, "PBEsol": 2.17, "LDA": 2.04, "HSE06": 3.62, "dielectric-dependent hybrid": 3.73}, {"member": "1 Nb for Ti", "note": "As the cell repeats, its added Nb and In atoms form endless rows of sites under 4 Å apart. Its own record lists a doubt.", "r²SCAN+rVV10": 2.33, "PBEsol": 2.01, "LDA": 1.84, "HSE06": 3.43, "dielectric-dependent hybrid": 3.52}, {"member": "1 Ta for Ti", "note": "As the cell repeats, its added Ta and In atoms form endless rows of sites under 4 Å apart. Its own record lists a doubt.", "r²SCAN+rVV10": 2.37, "PBEsol": 2.03, "LDA": 1.92, "HSE06": 3.5, "dielectric-dependent hybrid": 3.6}, {"member": "1 interstitial H", "note": "Its own record lists a doubt.", "r²SCAN+rVV10": 2.43, "PBEsol": 2.05, "LDA": 2.0, "HSE06": 3.57, "dielectric-dependent hybrid": 3.68}], "agreement": {"margin": 0.02, "all methods": {"on_each_member's_sign": {"agree": 4, "disagree": 0}, "on_each_pair's_order": {"agree": 4, "disagree": 0, "too_close_to_tell": 2}}, "PBEsol against r²SCAN+rVV10": {"on_each_member's_sign": {"agree": 4, "disagree": 0}, "on_each_pair's_order": {"agree": 4, "disagree": 0, "too_close_to_tell": 2}, "mean_difference": -0.338, "mean_absolute_difference_as_percent_of_the_mean_size": 14.0, "mean_absolute_difference_in_changes_between_members_as_percent_of_their_mean_size": 45.1}, "LDA against r²SCAN+rVV10": {"on_each_member's_sign": {"agree": 4, "disagree": 0}, "on_each_pair's_order": {"agree": 6, "disagree": 0}, "mean_difference": -0.453, "mean_absolute_difference_as_percent_of_the_mean_size": 18.8, "mean_absolute_difference_in_changes_between_members_as_percent_of_their_mean_size": 37.3}, "HSE06 against r²SCAN+rVV10": {"on_each_member's_sign": {"agree": 4, "disagree": 0}, "on_each_pair's_order": {"agree": 6, "disagree": 0}, "mean_difference": 1.13, "mean_absolute_difference_as_percent_of_the_mean_size": 46.9, "mean_absolute_difference_in_changes_between_members_as_percent_of_their_mean_size": 25.5}, "dielectric-dependent hybrid against r²SCAN+rVV10": {"on_each_member's_sign": {"agree": 4, "disagree": 0}, "on_each_pair's_order": {"agree": 6, "disagree": 0}, "mean_difference": 1.23, "mean_absolute_difference_as_percent_of_the_mean_size": 51.2, "mean_absolute_difference_in_changes_between_members_as_percent_of_their_mean_size": 39.2}}}]}